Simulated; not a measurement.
{"formula": "NaLi3(NH2)4", "space_group": "I-4", "property": "Seebeck coefficient against doping and temperature", "of": {"carriers": "electrons"}, "method": {"name": "Boltzmann equation at a constant relaxation time, on r²SCAN's bands with spin–orbit coupling", "program": "The DFT code and BoltzTraP2 26.3.1", "known_error": "In our only tests with gaps over 1 eV in r²SCAN, on three oxides and TiCoSb, whose gaps reach 2.2 eV, it fell short of all 14 measured coefficients, typically by a third."}, "notes": ["BoltzTraP2 interpolated the bands from 216 k-points that symmetry leaves distinct, and misses further points near the edges by about 1 meV.", "Each mass is that of one parabolic band with as many electrons and the same conductivity or Seebeck coefficient.", "The values without an axis are for grains of all orientations side by side.", "While one sign of carrier conducts, the coefficient depends on how the relaxation time changes with energy, and not on its length. The second set of values has scattering in proportion to the density of states, which in doped crystals missed measurements by more, nearly always falling short, and sometimes had the wrong sign.", "The highest power factor is sought among the dopings of 10¹⁷ to 10²¹ per cm³ that give the coefficient the carriers' own sign, and leave the Fermi level within 0.5 eV of the gap.", "Doping only moves the Fermi level in the static crystal's bands, which is crude at 10²¹ per cm³. Phonon drag and polarons are left out, and whether the crystal can be so doped or so heated isn't calculated.", "The remaining notes are on the crystal's structure and ground state.", "The gap in r²SCAN is typically 20 to 30% too narrow, by our tests."], "caution": "Some of these results are doubtful; see the notes after them.", "values": {"net_doping_per_cm3": [1e+18, 1e+19, 1e+20, 1e+21], "seebeck_coefficient_microvolt_per_K": {"300 K": [-417, -225, -76, null], "600 K": [-508, -312, -135, null], "900 K": [-562, -365, -179, null]}, "seebeck_coefficient_with_scattering_by_density_of_states_microvolt_per_K": {"300 K": [-367, -181, -49, null], "600 K": [-458, -263, -96, null], "900 K": [-510, -314, -133, null]}, "seebeck_coefficient_by_axis_microvolt_per_K": {"a": {"300 K": [-417, -226, -76, null], "600 K": [-508, -312, -136, null], "900 K": [-562, -366, -180, null]}, "c": {"300 K": [-417, -225, -75, null], "600 K": [-507, -311, -134, null], "900 K": [-560, -363, -177, null]}}, "conductivity_over_relaxation_time_1e18_per_ohm_m_s": {"300 K": [0.05, 0.5, 4.8, null], "600 K": [0.048, 0.48, 4.6, null], "900 K": [0.047, 0.46, 4.5, null]}, "conductivity_over_relaxation_time_by_axis_1e18_per_ohm_m_s": {"a": {"300 K": [0.048, 0.47, 4.5, null], "600 K": [0.046, 0.46, 4.4, null], "900 K": [0.045, 0.44, 4.3, null]}, "c": {"300 K": [0.055, 0.54, 5.2, null], "600 K": [0.053, 0.52, 5.0, null], "900 K": [0.051, 0.5, 4.9, null]}}, "fermi_level_above_the_conduction_band_bottom_eV": {"300 K": [-0.06, 0.01, 0.13, null], "600 K": [-0.18, -0.05, 0.12, null], "900 K": [-0.31, -0.13, 0.09, null]}, "conductivity_mass_in_electron_masses": {"300 K": [0.56, 0.57, 0.59, null], "600 K": [0.58, 0.59, 0.61, null], "900 K": [0.61, 0.61, 0.62, null]}, "seebeck_mass_in_electron_masses": {"300 K": [0.55, 0.55, 0.56, null], "600 K": [0.56, 0.56, 0.57, null], "900 K": [0.57, 0.57, 0.57, null]}, "highest_power_factor_over_relaxation_time_1e10_W_per_m_K2_s": {"300 K": 3.1, "600 K": 8.5, "900 K": 15}, "doping_at_that_power_factor_per_cm3": {"300 K": 4e+19, "600 K": 1e+20, "900 K": 2e+20}, "seebeck_coefficient_at_that_power_factor_microvolt_per_K": {"300 K": -130, "600 K": -135, "900 K": -136}, "gap_of_these_bands_eV": 3.21}, "structure": {"cell": {"a": 4.993, "c": 11.474}, "sites": [["Na", "2a", 0, 0, 0], ["Li", "2c", 0, 0.5, 0.25], ["Li", "4e", 0, 0, 0.2386], ["N", "8g", 0.2322, 0.2584, 0.3519], ["H", "8g", 0.0771, 0.6767, 0.6383], ["H", "8g", 0.0958, 0.2566, 0.4184]], "relaxed_in": "r²SCAN", "starting_structure": "a calculated one from the Materials Project"}, "ground_state": {"method": "r²SCAN", "program": "dft", "energy_above_hull_meV_per_atom": 0, "magnetic_order": "none"}, "notes_on_the_results": {"notes": ["The bands have a gap of 3.21 eV, against a gap of 3.21 eV without spin–orbit coupling.", "Within 0.3 eV of their bottom, the conduction bands have minima at Γ (one valley).", "A null Seebeck coefficient at one doping is where the Fermi level would lie over 0.5 eV beyond the gap, which wasn't calculated."]}, "run_times": {"this_property": ["r²SCAN+SOC single point with band energies, 3 runs (16 atoms, 75 k-points): from 6 s (bands at 21 k-points) to 24 s (bands at 191 k-points) on 16 vCPUs (AMD EPYC), summing to 40 s.", "BoltzTraP2, band interpolation and Boltzmann transport (16 atoms, 10 bands, 216 irreducible k-points): 7 s on 4 vCPUs (AMD EPYC).", "BoltzTraP2, band interpolation and search for valleys (16 atoms, 10 bands, 216 irreducible k-points): 3 s on 4 vCPUs (Intel Xeon).", "Together these used 11 vCPU-minutes."]}}